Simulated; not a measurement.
{"formula": "RbPdPS4", "space_group": "I4/mcm", "property": "orbital make-up of the electronic states", "method": {"name": "r²SCAN+rVV10, with Löwdin's projections of the states", "program": "our DFT code", "known_error": "In our tests on 61 crystals, our DFT code and VASP agreed within 0.05 eV on a centre and 1 point on a share nine times in ten, but another choice of orbitals often changes a share by 10 to 60% of itself, and typically moves a centre by 0.1 eV, or by 0.3 for an early metal's d and 0.7 for a metal's p."}, "notes": ["Our DFT code projects the states on free atoms' orbitals, made orthogonal by Löwdin's method, and our own script averages over energy, so counts and shares are approximate.", "A shell's centre is the mean energy of the middle 80% of its filled states, over all its element's atoms, and its marks are the means around their 10% and 90% points. Its count includes its share of the bonds, so a formally empty shell has one too.", "Energies are from the valence-band top, and states are counted down to −12 eV, or −17 for Rb 4p, P 3p and S 3p. A shell may have gaps between its marks, so its centre is a mean and needn't be a level. Weight in a distant band can pull a mark far out, and the centre too.", "The shares of the highest filled and the lowest empty state are means over any states that are degenerate with them. Those within 0.3 eV can differ, since a flatter band nearby can outweigh that state.", "The rest of the states lies in shells that aren't named, such as most elements' outer s, or in no orbital, as between the atoms. Most metals' empty p shells aren't projected on, so their neighbours' counts and shares take in part of that weight.", "These states are calculated without spin–orbit coupling, which would split Rb 4p.", "The remaining notes are on the crystal's structure and ground state.", "The gap in r²SCAN+rVV10 is typically 20 to 30% too narrow, by our tests."], "structure": {"cell": {"a": 8.073, "c": 12.316}, "sites": [["Rb", "4a", 0, 0, 0.25], ["Pd", "4d", 0, 0.5, 0], ["P", "4b", 0, 0.5, 0.25], ["S", "16l", 0.1363, 0.6363, 0.1413]], "relaxed_in": "r²SCAN+rVV10", "starting_structure": "a calculated one, made by putting other elements into a structure from the Materials Project or the Crystallography Open Database and relaxing it with the learned potential PET-OMat"}, "values": {"filled_shells": {"Rb 4p": {"electrons_per_atom": 6.0, "centre_eV": -10.17, "lower_mark_eV": -10.2, "upper_mark_eV": -10.1}, "Pd 4d": {"electrons_per_atom": 8.9, "centre_eV": -2.03, "lower_mark_eV": -4.6, "upper_mark_eV": -0.4}, "P 3p": {"electrons_per_atom": 2.8, "centre_eV": null, "lower_mark_eV": null, "upper_mark_eV": -4.2}, "S 3p": {"electrons_per_atom": 4.6, "centre_eV": -2.84, "lower_mark_eV": -6.1, "upper_mark_eV": -0.7}}, "shares_within_0.3_eV_of_the_valence_band_top_percent": {"S 3p": 62, "Pd 4d": 36, "the rest": 2}, "shares_within_0.3_eV_of_the_conduction_band_bottom_percent": {"S 3p": 52, "Pd 4d": 35, "P 3p": 2, "the rest": 12}, "shares_of_the_highest_filled_state_percent": {"S 3p": 65, "Pd 4d": 34, "the rest": 1}, "shares_of_the_lowest_empty_state_percent": {"S 3p": 50, "Pd 4d": 35, "P 3p": 1, "the rest": 13}}, "ground_state": {"method": "r²SCAN+rVV10", "program": "our DFT code", "energy_above_hull_meV_per_atom": 0, "magnetic_order": "none"}, "notes_on_the_results": {"notes": ["Part of P 3p lies far down, among the s bands, which pull its lower mark down to −13.5 eV, and can pull its centre too, which comes out at −8.01 eV, so neither is given as a value.", "The highest energy at which Rb 4p holds most of the states is −10.07 eV, and the next band begins 1.15 eV above that."]}, "run_times": {"this_property": ["Our DFT code, r²SCAN+rVV10 single point with density of states (14 atoms, 4×4×4 k-mesh, 9×9×9 k-mesh for the density of states): 15 s on 16 vCPUs (AMD EPYC)."]}}